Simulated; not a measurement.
{"formula": "HfFeB4", "space_group": "Cmmm", "property": "relaxed structure and formation energy", "method": {"name": "r²SCAN", "program": "dft", "known_error": "On magnetic metals in our tests, it missed measured formation enthalpies by 0.08 eV per atom and volumes by 2% on average. Its competing phases and elements may have used one too. Put on one zero, their energies agreed within 0.13 meV per atom in nine of ten, but about one magnetic run in fifty ended in another state."}, "notes": ["A learned potential took the relaxation's first steps, and DFT finished it. No distortion of lower symmetry was looked for, except any that an order of spins or orbitals brings, so the crystal may be unstable against one.", "The values with spin–orbit coupling rest on a further run, with no atom moved and the spins started along c. All the others leave it out.", "The hull is built from a list of measured and predicted phases of these elements, in the same method. Most of those were relaxed by a learned potential and then loosely by DFT, which in a few left the potential's cell as it was.", "In our tests the cohesive energies of 22 transition metals missed by 0.4 eV per atom on average, and a compound carries its elements' errors in proportion.", "The states at the Fermi level are averaged over about 0.1 eV.", "A label such as B1 counts that element's sites, in the structure's order.", "The formation energy is relative to hcp Hf, ferromagnetic bcc Fe and α-rhombohedral B.", "r²SCAN puts the magnetic metals Cr, Fe and Co too low in energy beside many of their compounds, so one that has been made can seem unstable, most of all where that element is among its competing phases. In our tests, the formation energies of CoSb, Co₂P, Zr₂Co, HfCo₂, FeGe, FeSi and Cr₃Si lay about 0.1 to 0.2 eV per atom above measured ones, but those of Pt's alloys with Cr or Fe (CrPt₃, FePt, FePt₃ and Fe₃Pt) lay about as far below.", "r²SCAN can give a metal moments that are too large, or that the real one lacks, and can choose the wrong order."], "values": {"formation_energy_eV_per_atom": -0.608, "energy_above_hull_meV_per_atom": 15, "cohesive_energy_eV_per_atom": 6.57, "band_gap_eV": 0.0, "states_at_fermi_level_per_eV_per_atom": 0.22, "unenhanced_sommerfeld_coefficient_mJ_per_K2_per_mol_of_atoms": 0.52, "density_g_per_cm3": 8.92, "volume_Å3_per_atom": 8.61, "magnetic_order": "antiferromagnetic", "kind_of_order_is_decided_in_this_method": true, "net_moment_μB_per_formula_unit": 0.0, "formation_energy_with_spin_orbit_eV_per_atom": -0.606, "band_gap_with_spin_orbit_eV": 0.0, "states_at_fermi_level_with_spin_orbit_per_eV_per_atom": 0.22, "dimensions_of_bonding": 3, "is_polar": false, "nearest_neighbours_Å": {"B–B": 1.68, "Fe–B": 2.14, "Hf–B": 2.48}, "neighbours": {"Hf": "14 B (2 at 2.48, 8 at 2.56 and 4 at 2.61 Å), 4 Fe (2 at 2.89 and 2 at 3.00 Å) and 5 Hf (2 at 3.24, 1 at 3.58 and 2 at 3.66 Å)", "Fe": "10 B (2 at 2.14, 4 at 2.18 and 4 at 2.22 Å), 1 Fe at 2.54 Å and 4 Hf (2 at 2.89 and 2 at 3.00 Å)", "B1": "3 B (1 at 1.72 and 2 at 1.80 Å), 2 Fe at 2.14 Å and 4 Hf at 2.56 Å", "B2": "3 B (1 at 1.68 and 2 at 1.69 Å), 4 Fe at 2.22 Å and 2 Hf at 2.48 Å", "B3": "3 B (1 at 1.69, 1 at 1.70 and 1 at 1.80 Å), 2 Fe at 2.18 Å and 4 Hf (2 at 2.56 and 2 at 2.61 Å)"}, "lowest_mixture_of_other_formulas": [{"formula": "HfB2", "space_group": "P6/mmm", "share_of_atoms": 0.5, "formation_energy_eV_per_atom": -1.07, "structure_is_from": "the Materials Project"}, {"formula": "FeB", "space_group": "Cmcm", "share_of_atoms": 0.333, "formation_energy_eV_per_atom": -0.265, "structure_is_from": "the Materials Project"}, {"formula": "B", "share_of_atoms": 0.167}], "energy_above_that_mixture_meV_per_atom": 15}, "structure": {"cell": {"a": 7.072, "b": 9.02, "c": 3.241}, "sites": [["Hf", "4i", 0, 0.1984, 0], ["Fe", "4g", 0.3203, 0, 0], ["B", "4h", 0.1217, 0, 0.5], ["B", "4j", 0, 0.4068, 0.5], ["B", "8q", 0.2239, 0.3419, 0.5]], "relaxed_in": "r²SCAN", "before_relaxation": {"source": "a calculated one, made by putting other elements into a structure from the Materials Project or the Crystallography Open Database and relaxing it with the learned potential PET-OMat", "space_group": "Cmmm", "cell": {"a": 7.085, "b": 9.035, "c": 3.239}, "sites": [["Hf", "4i", 0, 0.1997, 0], ["Fe", "4g", 0.32, 0, 0], ["B", "4h", 0.1221, 0, 0.5], ["B", "4j", 0, 0.4074, 0.5], ["B", "8q", 0.2244, 0.3418, 0.5]]}}, "notes_on_the_results": {"notes": ["Another structure of this formula, one from OQMD in space group Pbam, lies 1 meV per atom below the crystal, which counts as a tie, and has nearly the same volume.", "It has no gap, as the valence and conduction bands overlap, by at least 0.50 eV.", "With spin–orbit coupling it has no gap, as the valence and conduction bands overlap by at least 0.51 eV. Without it there is none, as they overlap by at least 0.50 eV. The two overlaps come from different k-points, so a change in them needn't all be the coupling's."]}, "run_times": {"relaxation_and_ground_state": ["The learned potential PET-OMat, first guess at the structure, which DFT may not use (12 atoms): 7 s on 4 vCPUs (AMD EPYC).", "r²SCAN single point, 8 runs (12 atoms): from 11 s (432 k-points, light settings) to 33 s (432 k-points, spin-polarised, light settings) on 4 vCPUs (AMD EPYC), summing to 2.8 min.", "r²SCAN single point, 19 runs (spin-polarised): from 7 s (12 atoms, 384 k-points, light settings) to 46 s (24 atoms, 432 k-points) on 16 vCPUs (AMD EPYC), summing to 6.3 min.", "r²SCAN relaxation, 8 runs: from 9 s (12 atoms, 384 k-points, 4 steps) to 42 s (24 atoms, 216 k-points, spin-polarised, 7 steps) on 16 vCPUs (AMD EPYC), summing to 3.1 min.", "r²SCAN single point, 2 runs (spin-polarised, light settings): 32 s (24 atoms, 192 k-points) and 2.1 min (12 atoms, 384 k-points) on 16 vCPUs (AMD EPYC).", "r²SCAN single point with band energies, 3 runs (24 atoms, 432 k-points, spin-polarised): from 37 s (bands at 37 k-points) to 68 s (bands at 286 k-points) on 16 vCPUs (AMD EPYC), summing to 2.4 min.", "r²SCAN single point with density of states (24 atoms, 5×5×5 k-mesh, 10×10×10 k-mesh for the density of states, spin-polarised): 37 s on 16 vCPUs (AMD EPYC).", "r²SCAN+SOC single point with density of states (24 atoms, 5×5×5 k-mesh, 10×10×10 k-mesh for the density of states): 14 min on 16 vCPUs (AMD EPYC).", "r²SCAN+SOC single point with band energies (24 atoms, 5×5×5 k-mesh, bands at 13 k-points): 3.8 min on 16 vCPUs (AMD EPYC).", "Together these used 8.9 vCPU-hours."]}}